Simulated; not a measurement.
{"formula": "Ta6MnRu", "space_group": "I4/mmm", "property": "optical response and colour of a metal", "method": {"name": "r²SCAN", "program": "dft", "known_error": "In our tests on 21 metals, its reflectance near 633 nm missed the measured one by 4 percentage points in the median, but by 19 to 28 in copper, TiN and AuAl₂, and in an earlier test by 38 in VN."}, "notes": ["The spectrum is that of independent particles, without local fields or spin–orbit coupling. The free electrons' damping isn't calculated, but taken as 0.1 eV. The transitions between bands are smeared by 0.1 eV, and their lifetimes, which would smooth peaks and dips, are left out.", "A reflectance is a flat surface's at normal incidence, and the colour is that of its mirror reflection in daylight. They and ε are means over polarisations. The film is free-standing and has that mean ε, and the sunlight is AM1.5G. The sphere is far smaller than the wavelength, and a value for a range is a mean over photon energy.", "The lowest plasmon is taken as the first energy at which ε₁ rises through zero with an ε₂ under 2, or under 5 if that zero is sharp. The strongest peak of energy loss can lie far higher. Over 8 eV ε₁ often grazes zero, so the plasmon can be many eV wide, and another zero could have counted. Its energy hasn't been tested against measurement."], "structure": {"cell": {"a": 4.481, "c": 13.142}, "sites": [["Ta", "4e", 0, 0, 0.2492], ["Ta", "8g", 0, 0.5, 0.1179], ["Mn", "2a", 0, 0, 0], ["Ru", "2b", 0, 0, 0.5]], "relaxed_in": "r²SCAN", "starting_structure": "a calculated one from the Alexandria database"}, "values": {"unscreened_plasma_energy_of_free_electrons_eV": 5.65, "least_unscreened_plasma_energy_over_polarisations_eV": 4.14, "polarisation_of_plasmon_and_onset": "across c", "lowest_plasmon_eV": 22.11, "interband_onset_eV": null, "reflectance_percent": {"450 nm": 54, "550 nm": 55, "633 nm": 57, "650 nm": 58}, "permittivity_at_633_nm": {"ε1": -0.1, "ε2": 24}, "interband_ε2": {"0.5 eV": 41, "0.75 eV": 43, "1 eV": 31, "1.25 eV": 32, "1.5 eV": 31, "2 eV": 23, "3 eV": 21, "5 eV": 13}, "plasmonic_quality_−ε1/ε2_at_633_nm": 0.0, "colour_CIELAB": {"L*": 79, "a*": 1, "b*": 1, "C*": 2}, "sunlight_absorbed_by_an_opaque_piece_percent": 38, "daylight_through_a_10_nm_film_percent": 19, "width_of_hyperbolic_range_eV": 0.0, "absorption_of_a_small_sphere_in_water_um2_per_um3": {"400 to 700 nm": 11, "700 to 1350 nm": 4.4}, "mean_interband_ε2_from_800_to_2500_nm": 36}, "ground_state": {"method": "r²SCAN", "program": "dft", "energy_above_hull_meV_per_atom": 43, "magnetic_order": "none"}, "notes_on_the_results": {"notes": ["The free electrons' plasma energy is 5.65 eV (6.3 across c and 4.1 along c). The plasmon is given for light polarised across c, where the crystal conducts best. That polarisation's ε₁ first rises through zero at 2.13 eV, but with an ε₂ of 21 that is too damped to count as a plasmon. The lowest zero that is sharp, or has little loss, is the plasmon at 22.11 eV.", "For light polarised across c, the ε₂ of the transitions between bands is already over 1 at 0.3 eV, the lowest energy that is looked at, so no onset is given. A clear window, in which it stays under 1 just above the plasmon, is looked for only where the plasmon lies under 5 eV.", "At 633 nm, by axis, ε is −2.9 + 22i across c and 5.5 + 28i along c.", "The absorption of a small sphere of it in water has no strong, clear peak between 0.5 and 5 eV, but rises to 40 μm² per μm³ by 5 eV. The sphere's plasmon needs ε₁ near −3.5 and a small ε₂.", "From 1.17 eV to 2.13 eV, ε₁ is negative for one polarisation and positive for another, and that is the widest of several such stretches. But to count as hyperbolic it has to be larger in size than ε₂ in both, and no such range is 0.05 eV wide. Within that stretch it comes nearest at 1.61 eV, where ε is −6.4 + 29i across c and 6.3 + 29i along c."]}, "run_times": {"this_property": ["r²SCAN single point with independent-particle optics (8 atoms, 512 k-points, 136 bands, k·p interpolation between the k-points): 1.9 min on 4 vCPUs (AMD EPYC)."]}}